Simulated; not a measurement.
{"formula": "Rh2UO6", "space_group": "P4_2/mnm", "property": "refractive index and optical absorption", "method": {"name": "r²SCAN by independent particles, moved to HSE06's gap, without excitons, local fields, phonons or spin–orbit coupling", "program": "dft", "known_error": "In our tests on 54 crystals with direct gaps over 1.2 eV, it missed the refractive index measured below the gap by 3% on average, while Abbe numbers were about a quarter too high, and absorption near the edge was often only half the measured."}, "notes": ["The onsets share the error of HSE06's gap. In our three tests on gaps that end in an empty f level, HSE06 without spin–orbit coupling lay 0 to 1.1 eV above the measured optical gap.", "Coordinates of k are in the reciprocal axes of the conventional cell.", "The remaining notes are on the crystal's structure and ground state.", "Where empty 5f levels set the gap, that in r²SCAN can be far narrower than a hybrid functional's, and we haven't tested it against measurement.", "With spin–orbit coupling a gap in r²SCAN is usually too narrow, so it needn't be nearer the real one than the gap without."], "caution": "Some of these results are doubtful; see the notes after them.", "values": {"refractive_index_at_long_wavelengths": 2.79, "electronic_permittivity": 7.81, "refractive_index_at_589_nm": 3.14, "refractive_index_at_589_nm_by_polarisation": {"across c": 3.14, "along c": 3.13}, "birefringence_at_long_wavelengths": 0.057, "birefringence_at_589_nm": 0.01, "abbe_number": null, "onset_of_direct_absorption_at_1_per_μm_eV": 2.25, "onset_above_band_gap_eV": 0.19, "onset_of_direct_absorption_at_10_per_μm_eV": 2.57, "direct_absorption_at_589_nm_per_μm": 0, "efficiency_of_an_ideal_solar_cell_0.5_μm_thick_by_direct_absorption_percent": 15.7}, "structure": {"cell": {"a": 4.765, "c": 9.367}, "sites": [["Rh", "4e", 0, 0, 0.3304], ["U", "2a", 0, 0, 0], ["O", "4f", 0.3131, 0.3131, 0], ["O", "8j", 0.2985, 0.2985, 0.3322]], "relaxed_in": "r²SCAN", "starting_structure": "a calculated one from the Materials Project"}, "ground_state": {"method": "r²SCAN", "program": "dft", "energy_above_hull_meV_per_atom": 0, "magnetic_order": "none"}, "notes_on_the_results": {"notes": ["Every transition is moved up by 1.47 eV, which makes the least direct gap 2.19 eV, as in HSE06. The band gap in HSE06 is 2.06 eV, and without phonons nothing is absorbed between the two.", "The transition across r²SCAN's least direct gap, at a point near k = (0.4, 0, 0), is forbidden or nearly so: its Kane energy 2|p|²/m is under 0.01 eV. The first transition at that point whose mean Kane energy is 1 eV or more lies 2.33 eV higher.", "The polarisations' onsets lie close together: their spread, from where one reaches 1 per μm to where all do, is 0.02 eV.", "Up to 9 eV, the mean ε₂, smoothed, has peaks of 8.3 at 3.8 eV, 7.7 at 4.5 eV, 7.3 at 5.7 eV and 6.7 at 7.8 eV.", "The mean index rises by 0.5367 from 656 to 486 nm, for an Abbe number of 4.0, which doesn't count, since the crystal absorbs at or near those wavelengths.", "Sunlight (AM1.5G) offers 13.3 mA/cm² above the band gap of 2.06 eV, of which a film 500 nm thick on a mirror, with no reflection at its front, absorbs 9.8 by direct transitions. With only the radiative loss of a perfect absorber with that gap, a film's efficiency would be 15.7%. That is as uncertain as the absorption near the edge.", "The shift exceeds the gap that it corrects, so the strength of the absorption near the edge is uncertain. With an empty 5f shell, the real absorption can begin far under HSE06's gap. UO₃'s begins about 1 eV under it (Wei et al., Chem. Sci. 16, 6744, 2025), and uranyl salts absorb from 2.5 eV (Skrodzki et al., Sci. Rep. 8, 11629, 2018), though our HSE06 gives UO₂F₂ a gap of 5.0 eV. If p, d or f levels of uranium form a band edge, spin–orbit coupling mixes them, which can brighten a weak or forbidden transition, though not one that parity forbids. r²SCAN misplaces the f levels of uranium, so the transitions from or to them are unreliable.", "Spin–orbit coupling, which is left out, narrows the least direct gap by 0.13 eV, and may move the onsets by as much. The absorption at 589 nm could then be much stronger."]}, "run_times": {"this_property": ["HSE06 single point with band energies (18 atoms, 64 k-points, bands at 2 k-points): 73 s on 16 vCPUs (AMD EPYC).", "r²SCAN single point with independent-particle optics, 2 runs (18 atoms, 144 k-points): 33 s (1 k-point for the optics, 67 empty bands) and 11 min (93 empty bands) on 4 vCPUs (AMD EPYC).", "Together these used 65 vCPU-minutes."]}}